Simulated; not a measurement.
{"formula": "Cu2GaAlSe4", "space_group": "I-4", "property": "elastic stiffness", "method": {"name": "r²SCAN, from the stresses under strains of about 1% with the atoms relaxed, at 0 K", "program": "dft", "known_error": "In our tests of r²SCAN on semiconductors and insulators without moments, the bulk modulus was typically 6% from the measured one (167 crystals), and the shear modulus 4%, mostly too high (57)."}, "notes": ["The constants are the independent ones, in Voigt's notation, with x along a and y in the plane of a and b.", "The first three moduli are a polycrystal's, as Hill's means of Reuss's and Voigt's bounds, and they give the sound speeds and the Debye temperature. The hydrostatic bulk modulus is a single crystal's, in the limit of zero pressure. The minimum conductivity is Cahill's estimate of what vibrations alone would carry in the same solid fully disordered, at high temperature, and isn't the crystal's.", "An elastically stable crystal can still have unstable vibrations.", "The remaining notes are on the crystal's structure and ground state.", "r²SCAN puts Cu's and Ag's filled d levels too high, so such a compound's gap is typically 0.6 to 1.1 eV too narrow, and can close."], "values": {"bulk_modulus_GPa": 70.9, "shear_modulus_GPa": 31.9, "young_modulus_GPa": 83.1, "poisson_ratio": 0.3, "elastically_stable": true, "elastic_constants_GPa": {"C11": 97.2, "C12": 56.4, "C13": 58.1, "C33": 98.0, "C44": 43.7, "C66": 43.4, "C16": -0.2}, "density_g_per_cm3": 5.16, "hydrostatic_bulk_modulus_GPa": 70.9, "bulk_modulus_bounds_GPa": [70.9, 70.9], "shear_modulus_bounds_GPa": [29.6, 34.1], "universal_anisotropy_index": 0.78, "bulk_over_shear_modulus": 2.22, "young_moduli_along_x_y_z_GPa": [55.1, 55.1, 54.0], "linear_compressibilities_along_x_y_z_per_TPa": [4.81, 4.81, 4.51], "longitudinal_sound_speed_km_per_s": 4.69, "transverse_sound_speed_km_per_s": 2.48, "mean_sound_speed_km_per_s": 2.78, "debye_temperature_K": 296, "minimum_lattice_thermal_conductivity_W_per_m_K": 0.69}, "structure": {"cell": {"a": 5.603, "c": 11.067}, "sites": [["Cu", "2a", 0, 0, 0], ["Cu", "2c", 0, 0.5, 0.25], ["Ga", "2b", 0, 0, 0.5], ["Al", "2d", 0, 0.5, 0.75], ["Se", "8g", 0.2483, 0.2494, 0.8741]], "relaxed_in": "r²SCAN", "starting_structure": "a calculated one from the Materials Project"}, "ground_state": {"method": "r²SCAN", "program": "dft", "energy_above_hull_meV_per_atom": 1, "magnetic_order": "none"}, "run_times": {"this_property": ["r²SCAN relaxation in a fixed cell for the elastic constants, 5 runs (8 atoms, 288 k-points): from 14 s (1 step) to 2.0 min (4 steps) on 16 vCPUs, summing to 4.2 min."]}}